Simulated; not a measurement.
{"formula": "NbAl3", "space_group": "I4/mmm", "property": "cell", "units": {"volume": "Å³ per atom", "a": "Å", "c": "Å"}, "notes": ["A calculated cell leaves out zero-point and thermal expansion, unless its method names them.", "The starting structure is a calculated one from the Materials Project, with 4 atoms in the primitive cell.", "A method without structure_from relaxed the crystal itself. Its time sums all of its runs on this crystal, with any search of magnetic orders. A method with structure_from starts from that ground state, whose runs its time leaves out, and so does one with relaxed_again_from, which then relaxes the crystal by its own method. Runs on elements and free atoms, which many crystals share, are mostly left out too. Machines differ, so like runs' times can differ severalfold. K-points are counted before symmetry."], "calculated": {"learned potentials": [{"method": "MACE-MPA-0 (a learned potential that was trained on PBE), at its own relaxed structure and not DFT's", "program": "UPET 0.3.1; MACE 0.3.16; ASE 3.30", "calculation": "a look by learned potentials", "values": {"volume": 15.47}, "vCPU_hours": 0.19, "longest_run": "The learned potentials MACE-MPA-0, PET-MAD, PET-OMat and PET-OMATPES, relaxation in each (18 atoms): 33 s on 4 vCPUs (AMD EPYC)", "time_is_shared_with": ["PET-MAD", "PET-OMATPES", "PET-OMat"]}, {"method": "PET-MAD (a learned potential that was trained on r²SCAN), at its own relaxed structure and not DFT's", "program": "UPET 0.3.1; MACE 0.3.16; ASE 3.30", "calculation": "a look by learned potentials", "values": {"volume": 15.76}, "vCPU_hours": 0.19, "longest_run": "The learned potentials MACE-MPA-0, PET-MAD, PET-OMat and PET-OMATPES, relaxation in each (18 atoms): 33 s on 4 vCPUs (AMD EPYC)", "time_is_shared_with": ["PET-OMATPES", "PET-OMat", "MACE-MPA-0"]}, {"method": "PET-OMat (a learned potential that was trained on PBE), at its own relaxed structure and not DFT's", "program": "UPET 0.3.1; MACE 0.3.16; ASE 3.30", "calculation": "a look by learned potentials", "values": {"volume": 16.03}, "vCPU_hours": 0.19, "longest_run": "The learned potentials MACE-MPA-0, PET-MAD, PET-OMat and PET-OMATPES, relaxation in each (18 atoms): 33 s on 4 vCPUs (AMD EPYC)", "time_is_shared_with": ["PET-MAD", "PET-OMATPES", "MACE-MPA-0"]}, {"method": "PET-OMATPES (a learned potential that was trained on r²SCAN), at its own relaxed structure and not DFT's", "program": "UPET 0.3.1; MACE 0.3.16; ASE 3.30", "calculation": "a look by learned potentials", "values": {"volume": 15.79}, "vCPU_hours": 0.19, "longest_run": "The learned potentials MACE-MPA-0, PET-MAD, PET-OMat and PET-OMATPES, relaxation in each (18 atoms): 33 s on 4 vCPUs (AMD EPYC)", "time_is_shared_with": ["PET-MAD", "PET-OMat", "MACE-MPA-0"]}], "the local density approximation": [{"method": "LDA", "program": "our DFT code", "values": {"volume": 15.3, "a": 3.793, "c": 8.509}, "vCPU_hours": 0.061, "longest_run": "Our DFT code, LDA relaxation (4 atoms, 600 k-points, 5 steps): 10 s on 4 vCPUs (AMD EPYC)"}], "GGAs": [{"method": "AM05", "program": "VASP 6.6.1", "values": {"volume": 15.63, "a": 3.823, "c": 8.558}}, {"method": "BLYP", "program": "our DFT code", "values": {"volume": 16.53, "a": 3.887, "c": 8.751}, "vCPU_hours": 0.062, "longest_run": "Our DFT code, BLYP relaxation (4 atoms, 3,200 k-points, 5 steps): 13 s on 4 vCPUs (AMD EPYC)"}, {"method": "PBE", "program": "VASP 6.6.1", "values": {"volume": 16.02, "a": 3.852, "c": 8.635}}, {"method": "PBE", "program": "our DFT code", "values": {"volume": 16.01, "a": 3.852, "c": 8.635}, "vCPU_hours": 0.062, "longest_run": "Our DFT code, PBE relaxation (4 atoms, 3,456 k-points, 4 steps): 15 s on 4 vCPUs (AMD EPYC)"}, {"method": "PBEsol", "program": "our DFT code", "values": {"volume": 15.66, "a": 3.823, "c": 8.569}, "vCPU_hours": 0.059, "longest_run": "Our DFT code, PBEsol relaxation (4 atoms, 3,456 k-points, 5 steps): 15 s on 4 vCPUs (AMD EPYC)"}, {"method": "PBEsol", "program": "VASP 6.6.1", "values": {"volume": 15.67, "a": 3.825, "c": 8.569}}, {"method": "revPBE", "program": "our DFT code", "values": {"volume": 16.23, "a": 3.87, "c": 8.671}, "vCPU_hours": 0.066, "longest_run": "Our DFT code, revPBE relaxation (4 atoms, 3,456 k-points, 4 steps): 13 s on 4 vCPUs (AMD EPYC)"}, {"method": "RPBE", "program": "our DFT code", "values": {"volume": 16.3, "a": 3.876, "c": 8.683}, "vCPU_hours": 0.062, "longest_run": "Our DFT code, RPBE relaxation (4 atoms, 3,200 k-points, 5 steps): 15 s on 4 vCPUs (AMD EPYC)"}], "GGAs with dispersion forces": [{"method": "BEEF-vdW", "program": "VASP 6.6.1", "values": {"volume": 15.98, "a": 3.85, "c": 8.624}}, {"method": "optB86b-vdW", "program": "VASP 6.6.1", "values": {"volume": 15.87, "a": 3.84, "c": 8.609}}, {"method": "optB88-vdW", "program": "VASP 6.6.1", "values": {"volume": 16.02, "a": 3.849, "c": 8.647}}, {"method": "PBE+D3", "program": "our DFT code", "values": {"volume": 15.43, "a": 3.806, "c": 8.521}, "vCPU_hours": 0.081, "longest_run": "Our DFT code, PBE+D3 relaxation (4 atoms, 600 k-points, 5 steps): 9 s on 4 vCPUs (AMD EPYC)"}, {"method": "rev-vdW-DF2", "program": "VASP 6.6.1", "values": {"volume": 15.88, "a": 3.84, "c": 8.613}}, {"method": "revPBE+D3", "program": "our DFT code", "values": {"volume": 15.13, "a": 3.784, "c": 8.456}, "vCPU_hours": 0.14, "longest_run": "Our DFT code, revPBE+D3 relaxation (4 atoms, 3,888 k-points, 5 steps): 20 s on 16 vCPUs (Intel Xeon)"}, {"method": "rVV10", "program": "VASP 6.6.1", "values": {"volume": 16.08, "a": 3.857, "c": 8.648}}, {"method": "vdW-DF-cx", "program": "VASP 6.6.1", "values": {"volume": 15.8, "a": 3.835, "c": 8.591}}, {"method": "vdW-DF2", "program": "VASP 6.6.1", "values": {"volume": 16.55, "a": 3.889, "c": 8.753}}, {"method": "vdW-DF3-opt2", "program": "VASP 6.6.1", "values": {"volume": 15.83, "a": 3.836, "c": 8.605}}], "meta-GGAs": [{"method": "LAK", "program": "VASP 6.6.1", "values": {"volume": 16.0, "a": 3.852, "c": 8.627}}, {"method": "MS2", "program": "VASP 6.6.1", "values": {"volume": 15.75, "a": 3.83, "c": 8.593}}, {"method": "OFR2", "program": "VASP 6.6.1", "values": {"volume": 15.66, "a": 3.826, "c": 8.557}}, {"method": "revTPSS", "program": "VASP 6.6.1", "values": {"volume": 15.71, "a": 3.829, "c": 8.574}}, {"method": "r²SCAN", "program": "our DFT code", "values": {"volume": 15.76, "a": 3.834, "c": 8.578}, "vCPU_hours": 0.077, "longest_run": "Our DFT code, r²SCAN relaxation (4 atoms, 600 k-points, 4 steps): 10 s on 4 vCPUs (AMD EPYC 7R43)"}, {"method": "r²SCAN", "program": "VASP 6.6.1", "values": {"volume": 15.73, "a": 3.832, "c": 8.572}}, {"method": "r²SCAN", "program": "ABINIT 10.8.3", "values": {"volume": 15.77, "a": 3.834, "c": 8.583}}, {"method": "r²SCAN+D3", "program": "our DFT code", "values": {"volume": 15.51, "a": 3.814, "c": 8.528}, "vCPU_hours": 0.084, "longest_run": "Our DFT code, r²SCAN+D3 single point with band energies (4 atoms, 800 k-points, bands at 301 k-points): 7 s on 4 vCPUs (AMD EPYC)"}, {"method": "r²SCAN+D4", "program": "our DFT code", "values": {"volume": 15.63, "a": 3.824, "c": 8.552}, "vCPU_hours": 0.092, "longest_run": "Our DFT code, r²SCAN+D4 relaxation (4 atoms, 600 k-points, 5 steps): 10 s on 4 vCPUs (AMD EPYC)"}, {"method": "r²SCAN+rVV10", "program": "our DFT code", "values": {"volume": 15.69, "a": 3.829, "c": 8.564}, "vCPU_hours": 0.082, "longest_run": "Our DFT code, r²SCAN+rVV10 relaxation (4 atoms, 600 k-points, 5 steps): 11 s on 4 vCPUs (AMD EPYC)"}, {"method": "r²SCAN-L", "program": "VASP 6.6.1", "values": {"volume": 15.66, "a": 3.826, "c": 8.561}}, {"method": "SCAN", "program": "VASP 6.6.1", "values": {"volume": 15.68, "a": 3.826, "c": 8.574}}], "hybrid functionals": [{"method": "B3LYP", "program": "our DFT code", "values": {"volume": 16.09, "a": 3.853, "c": 8.673}, "vCPU_hours": 1.0, "longest_run": "Our DFT code, B3LYP relaxation (4 atoms, 432 k-points, 5 steps): 77 s on 16 vCPUs (AMD EPYC)"}, {"method": "HSE06", "program": "our DFT code", "values": {"volume": 15.72, "a": 3.828, "c": 8.584}, "vCPU_hours": 1.8, "longest_run": "Our DFT code, HSE06 relaxation (4 atoms, 432 k-points, 4 steps): 4.6 min on 16 vCPUs (Intel Xeon)"}, {"method": "HSE06", "program": "VASP 6.6.1", "values": {"volume": 15.71, "a": 3.825, "c": 8.594}}, {"method": "HSE06+D3", "program": "our DFT code", "values": {"volume": 15.01, "a": 3.771, "c": 8.444}, "vCPU_hours": 0.66, "longest_run": "Our DFT code, HSE06+D3 relaxation (4 atoms, 432 k-points, 5 steps): 60 s on 16 vCPUs (AMD EPYC)"}, {"method": "HSEsol", "program": "our DFT code", "values": {"volume": 15.49, "a": 3.809, "c": 8.541}, "vCPU_hours": 1.3, "longest_run": "Our DFT code, HSEsol relaxation (4 atoms, 432 k-points, 5 steps): 2.2 min on 16 vCPUs (AMD EPYC)"}, {"method": "PBE0", "program": "our DFT code", "values": {"volume": 15.7, "a": 3.825, "c": 8.583}, "vCPU_hours": 1.2, "longest_run": "Our DFT code, PBE0 relaxation (4 atoms, 432 k-points, 4 steps): 1.7 min on 16 vCPUs (AMD EPYC)"}, {"method": "r²SCAN0", "program": "our DFT code", "values": {"volume": 15.56, "a": 3.816, "c": 8.55}, "vCPU_hours": 1.3, "longest_run": "Our DFT code, r²SCAN0 single point (4 atoms, 432 k-points, spin-polarised): 1.7 min on 16 vCPUs (AMD EPYC)"}, {"method": "r²SCANh", "program": "our DFT code", "values": {"volume": 15.68, "a": 3.826, "c": 8.567}, "vCPU_hours": 1.3, "longest_run": "Our DFT code, r²SCANh single point (4 atoms, 432 k-points): 81 s on 16 vCPUs (Intel Xeon)"}]}}